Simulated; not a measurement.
{"formula": "HfZrMoPt", "space_group": "P4mm", "property": "orbital make-up of the electronic states", "method": {"name": "r²SCAN, with Löwdin's projections of the states", "program": "our DFT code", "known_error": "In our tests on 61 crystals, our DFT code and VASP agreed within 0.05 eV on a centre and 1 point on a share nine times in ten, but another choice of orbitals often changes a share by 10 to 60% of itself, and typically moves a centre by 0.1 eV, or by 0.3 for an early metal's d and 0.7 for a metal's p."}, "notes": ["Our DFT code projects the states on free atoms' orbitals, made orthogonal by Löwdin's method, and our own script averages over energy, so counts and shares are approximate.", "A shell's centre is the mean energy of the middle 80% of its filled states, over all its element's atoms, and its marks are the means around their 10% and 90% points. Its count includes its share of the bonds, so a formally empty shell has one too.", "Energies are from the Fermi level, and states are counted down to −12 eV, or −17 for Hf 5d, Zr 4d and Mo 4d. A shell may have gaps between its marks, so its centre is a mean and needn't be a level. Weight in a distant band can pull a mark far out, and the centre too.", "Densities of states are of both spins, and are converged to about 5%, except beside narrow peaks and in dips. Those at the Fermi level are averaged over about 0.1 eV, so beside a steep edge they take in its tail.", "The rest of the states lies in shells that aren't named, such as most elements' outer s, or in no orbital, as between the atoms. Most metals' empty p shells aren't projected on, so their neighbours' counts and shares take in part of that weight.", "These states are calculated without spin–orbit coupling, which would split Hf 5d and Pt 5d."], "values": {"filled_shells": {"Hf 5d": {"electrons_per_atom": 2.9, "centre_eV": -2.39, "lower_mark_eV": -4.9, "upper_mark_eV": -0.5}, "Zr 4d": {"electrons_per_atom": 3.0, "centre_eV": -2.23, "lower_mark_eV": -4.8, "upper_mark_eV": -0.5}, "Mo 4d": {"electrons_per_atom": 5.4, "centre_eV": -1.56, "lower_mark_eV": -3.4, "upper_mark_eV": -0.4}, "Pt 5d": {"electrons_per_atom": 8.9, "centre_eV": -4.0, "lower_mark_eV": -5.1, "upper_mark_eV": -2.1}}, "states_at_the_fermi_level_per_eV_per_atom": 0.63, "mean_states_per_eV_per_atom_in_ranges_from_the_fermi_level": {"−1.5 to 0 eV": 1.02, "−0.3 to 0 eV": 0.66, "0 to 0.3 eV": 0.53, "0 to 1.5 eV": 0.65}, "shares_at_the_fermi_level_percent": {"Mo 4d": 44, "Zr 4d": 18, "Hf 5d": 18, "Pt 5d": 6, "the rest": 14}, "states_at_the_fermi_level_per_eV_per_atom_of_its_element": {"Hf 5d": 0.45, "Zr 4d": 0.46, "Mo 4d": 1.11, "Pt 5d": 0.16}}, "structure": {"cell": {"a": 3.349, "c": 6.509}, "sites": [["Hf", "1a", 0, 0, 0], ["Zr", "1a", 0, 0, 0.4882], ["Mo", "1b", 0.5, 0.5, 0.2433], ["Pt", "1b", 0.5, 0.5, 0.7484]], "relaxed_in": "r²SCAN", "starting_structure": "a calculated one from the Alexandria database"}, "ground_state": {"method": "r²SCAN", "program": "our DFT code", "energy_above_hull_meV_per_atom": 32, "magnetic_order": "none"}, "notes_on_the_results": {"notes": ["Within 1.5 eV of the Fermi level the density of states, per eV and atom and averaged over about 0.1 eV, is highest (1.34) at −1.00 eV. It stays above half of that from −2.12 to −0.28 eV, which reaches beyond those 1.5 eV. Within 1.5 eV of the Fermi level it is lowest (0.46) at +0.25 eV."]}, "run_times": {"this_property": ["Our DFT code, r²SCAN single point with density of states (4 atoms, 726 k-points, 4,000-point k-mesh for the density of states): 45 s on 4 vCPUs (AMD EPYC)."]}}